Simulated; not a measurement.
{"title": "Si₃H₈(g) → Si₂H₅* + SiH₃*, at the two atoms of one dimer (bare Ge and bare Ge) on otherwise H-covered Si(001)-2×1", "sort": "dissociative adsorption", "process": "epitaxy on Si from the vapour, or its doping, pretreatment or contamination", "equation": "Si₃H₈(g) → Si₂H₅* + SiH₃*", "surface": "H-covered Si(001)-2×1: rows of dimers, eight to a cell. Each dangling bond bears H, except at the reacting site. The site is the two atoms of one dimer (Ge and Ge), which are bare. What it costs to uncover a site isn't counted. In the equation, * marks a group on the surface.", "molecules": ["trisilane"], "series": [{"series": "dissociative adsorption, as the reaction changes (crystal: Si; face: (001)-2×1; cover of the other sites: H; at the two atoms of one dimer (bare Ge and bare Ge))", "what_changes": "the reaction", "here": "Si₃H₈(g) → Si₂H₅* + SiH₃*"}, {"series": "dissociative adsorption, as the site's atoms change (reaction: Si₃H₈(g) → Si₂H₅* + SiH₃*; crystal: Si; face: (001)-2×1; cover of the other sites: H; site: the two atoms of one dimer)", "what_changes": "the site's atoms", "here": "at the two atoms of one dimer (bare Ge and bare Ge)"}, {"series": "dissociative adsorption, as the site changes (reaction: Si₃H₈(g) → Si₂H₅* + SiH₃*; crystal: Si; face: (001)-2×1; cover of the other sites: H; site's atoms: Ge and Ge)", "what_changes": "the site", "here": "at the two atoms of one dimer (bare Ge and bare Ge)"}], "method": {"slab": "The slab has 7 atomic layers, and was built at the bulk's r²SCAN+rVV10 lattice constants. Its lowest two layers are held, as is the underside's ending of H. The top's reconstruction and cover were chosen, and weren't tested against others. For this record DFT relaxed all but the 64 held atoms of the slab's 158 (Ge₂Si₁₁₀H₄₆), in a periodic cell of 15.37 by 15.37 Å at 90° (2.36 nm²) that is 27.5 Å high.", "dft": "Plane-wave PAW DFT in our DFT code, with a cutoff of 510 eV (around which the plane waves fade out), the single k-point (0.25, 0.25), Gaussian smearing of 0.02 eV and a dipole correction. Each gas is one molecule in a box, at the same cutoff. Structures were converged on r²SCAN+rVV10's own forces, to 0.03 eV/Å unless a doubt says otherwise, by our optimiser, in which a learned potential only chooses the next point. Each energy is then a single point with a search for lower electronic states, magnetic ones included. The values in HSE06-D3(BJ), rev-vdW-DF2, RPBE and ωB97M-V are such single points on r²SCAN+rVV10's structures, and not those methods' own minima or saddles. RPBE has no dispersion term, so can put a state that dispersion binds, as it does a large adsorbed molecule, far too high.", "search": "Paths were searched with the potential PET-MAD (PET-MAD-S 1.6, learned from r²SCAN without spin), with D3(BJ) added. From 2 choices of reacting atoms it relaxed 144 poses with the bonds half made, tried to climb from 24 of them to saddles, and drove the bonds from 10 other starts, and found 11 paths, repeats included. 4 of the lowest paths were then tried in DFT. The record gives one that runs downhill from the gas if there is one, and otherwise the lowest, preferring those without side reactions. Each saddle has a negative curvature in DFT, and was followed down on both sides. A lower path, or another reaction altogether, may exist. Any barrier between the gas and the path's start wasn't searched for in DFT.", "zero_point_terms": "They are harmonic, from the vibrations of 17 atoms at and around the reacting bonds, with all the others held. Each is for r²SCAN+rVV10's own states, and needn't suit a method whose value is between others.", "warnings": "The optimiser's points go through the program's interface for dynamics, which can warn of a trajectory's energy whenever the search jumps to an unrelated structure. A real change of electronic state at a given structure shows against its single point, and is then listed as a doubt."}, "known_errors": ["This sort of step missed our check against measurements. Against 3 measured activation energies of hydrides' and HCl's sticking on Si(001) and Ge(001), with zero-point terms added and the lowest of our mechanisms for each, r²SCAN+rVV10 was off by 0.33 eV on average (98% of their mean size), and too low in each. On the same structures the error was 0.26 eV (77%) in HSE06-D3(BJ), 0.21 eV (62%) in rev-vdW-DF2, 0.19 eV (57%) in RPBE. An apparent activation energy of sticking is only a rough measure of the saddle's energy from the gas.", "In 94 random steps of this kind, a second search with two to four times the tries found a path more than 0.1 eV lower, or one with no barrier, in 6, where barriers averaged 1.0 eV. Six slower ones hadn't ended, and neither search can find a mechanism that wasn't among its routes.", "On our structures, mostly of non-metals, VASP's single points repeated 133 of r²SCAN+rVV10's barriers to 0.008 eV on average (1% of their mean size), and 159 reaction energies to 0.012 eV (1%). A finer k-mesh moved such values by under 0.01 eV on average (under 1%), and by 0.17 eV at most.", "Energies are electronic ones, extrapolated to no smearing, with no zero-point, thermal or entropy terms and no spin–orbit coupling. They hold for this slab and coverage, and the slab's size wasn't varied for this case."], "reacting_bonds": {"site_and_mechanism": "Si₂H₅ goes to a surface Ge atom and SiH₃ to the other", "bonds_to_form": ["Si159–Ge12", "Si160–Ge11"], "bonds_to_break": ["Si159–Si160"]}, "outcome": "One saddle was found on the path.", "values": [{"quantity": "barrier", "definition": "The energy of the saddle less that of the path's start.", "eV": {"r²SCAN+rVV10": 0.4, "HSE06-D3(BJ)": 0.29, "rev-vdW-DF2": 0.42, "RPBE": 0.79, "ωB97M-V": 0.37}, "agreement": "The slab's 4 methods with dispersion span 0.13 eV, or 32% of r²SCAN+rVV10's value.", "zero_point_term_to_add_eV": {"r²SCAN+rVV10": 0.03}}, {"quantity": "saddle's energy from the gas", "definition": "The energy of the saddle less that of the reactants apart. It's negative where the saddle lies below the gas's level.", "eV": {"r²SCAN+rVV10": -0.16, "HSE06-D3(BJ)": -0.49, "rev-vdW-DF2": -0.14, "RPBE": 1.0, "ωB97M-V": -0.32}, "agreement": "The slab's 4 methods with dispersion agree on the sign, and span 0.35 eV, or 219% of r²SCAN+rVV10's value. RPBE, without dispersion, has the opposite sign to r²SCAN+rVV10.", "zero_point_term_to_add_eV": {"r²SCAN+rVV10": 0.04}}, {"quantity": "reverse barrier", "definition": "The energy of the saddle less that of the path's end.", "eV": {"r²SCAN+rVV10": 2.15, "HSE06-D3(BJ)": 2.08, "rev-vdW-DF2": 1.9, "RPBE": 2.25, "ωB97M-V": 2.2}, "agreement": "The slab's 4 methods with dispersion span 0.30 eV, or 14% of r²SCAN+rVV10's value.", "zero_point_term_to_add_eV": {"r²SCAN+rVV10": 0.0}}, {"quantity": "largest rise", "definition": "Each method's own largest rise from one state to a later one, between the reactants and the products, among the states that it calculated. In r²SCAN+rVV10 it's from the path's start to the saddle.", "eV": {"r²SCAN+rVV10": 0.4, "HSE06-D3(BJ)": 0.29, "rev-vdW-DF2": 0.42, "RPBE": 1.0, "ωB97M-V": 0.37}, "agreement": "The slab's 4 methods with dispersion span 0.13 eV, or 32% of r²SCAN+rVV10's value.", "zero_point_term_to_add_eV": {"r²SCAN+rVV10": 0.03}}, {"quantity": "adsorption energy", "definition": "The energy of the path's start less that of the reactants apart. It's negative where the gas binds, before it reacts. Only places near the reacting sites were searched.", "eV": {"r²SCAN+rVV10": -0.57, "HSE06-D3(BJ)": -0.78, "rev-vdW-DF2": -0.56, "RPBE": 0.21, "ωB97M-V": -0.69}, "agreement": "The slab's 4 methods with dispersion agree on the sign, and span 0.22 eV, or 39% of r²SCAN+rVV10's value. RPBE, without dispersion, has the opposite sign to r²SCAN+rVV10.", "zero_point_term_to_add_eV": {"r²SCAN+rVV10": 0.01}}, {"quantity": "reaction energy", "definition": "The energy of the path's end less that of the reactants apart. It's negative where the step releases energy. The product is the minimum in which this path ends, and may not be the lowest.", "eV": {"r²SCAN+rVV10": -2.31, "HSE06-D3(BJ)": -2.57, "rev-vdW-DF2": -2.04, "RPBE": -1.25, "ωB97M-V": -2.51}, "agreement": "The slab's 4 methods with dispersion agree on the sign, and span 0.53 eV, or 23% of r²SCAN+rVV10's value. RPBE, without dispersion, has the same sign as r²SCAN+rVV10.", "zero_point_term_to_add_eV": {"r²SCAN+rVV10": 0.04}}], "rate_constants": {"about": "log₁₀ of rates in s⁻¹ over one saddle at one site, by harmonic transition-state theory. Each takes its method's energies, and r²SCAN+rVV10's quantum vibrations of the atoms that the zero-point terms cover, with those under 50 cm⁻¹ raised to that. The spread is that of the methods with dispersion. It isn't the whole error, since tunnelling, other paths, anharmonic motion and the other atoms' entropy are left out. None is given where a barrier is too low for the theory, or from a molecule that the method binds by under 3kT. They haven't been checked against measurements, and aren't rates of growth or etching.", "tables": [{"of": "From the gas over the saddle. It's for a free site and an ideal gas at 1 Torr, and holds while adsorbed molecules mostly desorb again. None is given where they would mostly fill the site.", "rates": [{"celsius": 400, "log10_per_second": {"r²SCAN+rVV10": 0.7, "HSE06-D3(BJ)": 3.1, "rev-vdW-DF2": 0.5, "RPBE": -8.0, "ωB97M-V": 1.8}, "spread_in_decades": 2.6}, {"celsius": 600, "log10_per_second": {"r²SCAN+rVV10": 0.6, "HSE06-D3(BJ)": 2.5, "rev-vdW-DF2": 0.5, "RPBE": -6.1, "ωB97M-V": 1.5}, "spread_in_decades": 2.0}, {"celsius": 800, "log10_per_second": {"r²SCAN+rVV10": 0.6, "HSE06-D3(BJ)": 2.1, "rev-vdW-DF2": 0.5, "RPBE": -4.8, "ωB97M-V": 1.3}, "spread_in_decades": 1.6}, {"celsius": 1000, "log10_per_second": {"r²SCAN+rVV10": 0.6, "HSE06-D3(BJ)": 1.9, "rev-vdW-DF2": 0.6, "RPBE": -4.0, "ωB97M-V": 1.3}, "spread_in_decades": 1.3}]}, {"of": "From the path's start over the saddle. The molecule can desorb instead, so this doesn't rank gases by how readily they react.", "rates": [{"celsius": 400, "log10_per_second": {"r²SCAN+rVV10": 8.3, "HSE06-D3(BJ)": 9.1, "rev-vdW-DF2": 8.1, "RPBE": null, "ωB97M-V": 8.5}, "spread_in_decades": 1.0}, {"celsius": 600, "log10_per_second": {"r²SCAN+rVV10": 9.0, "HSE06-D3(BJ)": 9.6, "rev-vdW-DF2": 8.9, "RPBE": null, "ωB97M-V": 9.2}, "spread_in_decades": 0.7}, {"celsius": 800, "log10_per_second": {"r²SCAN+rVV10": 9.4, "HSE06-D3(BJ)": 9.9, "rev-vdW-DF2": 9.3, "RPBE": null, "ωB97M-V": 9.6}, "spread_in_decades": 0.6}, {"celsius": 1000, "log10_per_second": {"r²SCAN+rVV10": 9.7, "HSE06-D3(BJ)": 10.2, "rev-vdW-DF2": 9.7, "RPBE": null, "ωB97M-V": 9.8}, "spread_in_decades": 0.5}]}, {"of": "Backwards from the path's end over the saddle.", "rates": [{"celsius": 400, "log10_per_second": {"r²SCAN+rVV10": -4.2, "HSE06-D3(BJ)": -3.7, "rev-vdW-DF2": -2.3, "RPBE": -4.9, "ωB97M-V": -4.5}, "spread_in_decades": 2.2}, {"celsius": 600, "log10_per_second": {"r²SCAN+rVV10": -0.5, "HSE06-D3(BJ)": -0.1, "rev-vdW-DF2": 1.0, "RPBE": -1.1, "ωB97M-V": -0.8}, "spread_in_decades": 1.8}, {"celsius": 800, "log10_per_second": {"r²SCAN+rVV10": 1.8, "HSE06-D3(BJ)": 2.1, "rev-vdW-DF2": 3.0, "RPBE": 1.4, "ωB97M-V": 1.6}, "spread_in_decades": 1.4}, {"celsius": 1000, "log10_per_second": {"r²SCAN+rVV10": 3.4, "HSE06-D3(BJ)": 3.7, "rev-vdW-DF2": 4.4, "RPBE": 3.0, "ωB97M-V": 3.2}, "spread_in_decades": 1.2}]}]}, "states": {"about": "All of these are r²SCAN+rVV10's, unless a key names another method. An atom's number is its place in the cell, and a bonded neighbour is any atom within about 1.3 times the sum of the covalent radii, which at a saddle can be a mere contact. Energies count from the surface before the step, with any arriving gas far away. An imaginary wavenumber is from DFT's curvature along a direction that the optimiser's model gave, so its size is a lower limit. Stiff vibrations are the harmonic ones above 1300 cm⁻¹, of the atoms around the reacting bonds alone. Bader's charges are left out where their basins were doubtful, and on a slab with covalent bonds between like atoms, where their signs can mislead. Löwdin's are on another scale, and are too positive by the electrons that their orbitals miss, as their mean shows. A slab's gap and edges are those of the whole thin slab at its k-points, surface states and underside included, so they aren't the material's own. Those points omit Γ, so they can overstate even the slab's gap, and serve only to compare states. Where a molecule has no bound empty level, its LUMO is a state of its box. The dipole is the whole cell's, and is positive where its positive end is on top.", "in_order": [{"state": "the surface before the step", "is": "a minimum", "bonded_neighbours_Å": {"Ge11": "Si23 2.38, Si27 2.38, Ge12 2.48", "Ge12": "Si24 2.47, Si28 2.47, Ge11 2.48"}, "loewdin_charges_e": {"Ge11": 0.19, "Ge12": -0.16, "mean of all atoms": 0.04}, "gap_eV": {"r²SCAN+rVV10": 1.22, "HSE06-D3(BJ)": 1.64}, "band_edges_from_the_vacuum_eV": {"r²SCAN+rVV10": {"highest_filled": -5.28, "lowest_empty": -4.06}, "HSE06-D3(BJ)": {"highest_filled": -5.48, "lowest_empty": -3.83}}, "dipole_e_Å": 0.16}, {"state": "the arriving gas", "is": "a molecule of Si₃H₈", "lengths_Å": {"Si159–Si160": 2.34}, "stiff_vibrations_per_cm": [2191, 2198, 2209, 2213, 2217, 2218, 2220, 2222], "bonded_neighbours_Å": {"Si159": "H169 1.49, H168 1.49, Si160 2.34, Si164 2.34", "Si160": "H161 1.48, H163 1.49, H162 1.49, Si159 2.34"}, "loewdin_charges_e": {"Si159": 0.24, "Si160": 0.4, "mean of all atoms": 0.05}, "homo_lumo_gap_eV": {"r²SCAN+rVV10": 6.35, "HSE06-D3(BJ)": 6.88}}, {"state": "the path's start", "is": "a minimum", "energy_eV": -0.57, "lengths_Å": {"Si159–Ge12": 3.2, "Si160–Ge11": 4.37, "Si159–Si160": 2.34}, "stiff_vibrations_per_cm": [1874, 2206, 2210, 2215, 2226, 2229, 2233, 2240], "bonded_neighbours_Å": {"Ge11": "Si27 2.47, Si23 2.47, Ge12 2.52", "Ge12": "H169 1.89, Si24 2.39, Si28 2.39, Ge11 2.52", "Si159": "H168 1.49, H169 1.54, Si160 2.34, Si164 2.34", "Si160": "H163 1.48, H162 1.48, H161 1.49, Si159 2.34"}, "loewdin_charges_e": {"Ge11": -0.2, "Ge12": 0.16, "Si159": 0.29, "Si160": 0.42, "mean of all atoms": 0.04}, "gap_eV": {"r²SCAN+rVV10": 1.55, "HSE06-D3(BJ)": 1.98}, "dipole_e_Å": 0.54, "other_bonds_since_the_reactants": "Ge12–H169 formed"}, {"state": "the saddle", "is": "a saddle", "energy_eV": -0.16, "lengths_Å": {"Si159–Ge12": 2.76, "Si160–Ge11": 3.31, "Si159–Si160": 2.52}, "angles_deg": {"Si160–Si159–Ge12": 61, "Si159–Si160–Ge11": 114}, "imaginary_wavenumber_per_cm": 99, "stiff_vibrations_per_cm": [2102, 2192, 2205, 2217, 2228, 2229, 2248, 2268], "bonded_neighbours_Å": {"Ge11": "Si27 2.46, Si23 2.46, Ge12 2.60", "Ge12": "Si24 2.41, Si28 2.42, Si160 2.68, Si159 2.76, Ge11 2.60", "Si159": "H169 1.48, H168 1.49, Si164 2.35, Si160 2.52, Ge12 2.76", "Si160": "H162 1.48, H163 1.48, H161 1.50, Si159 2.52, Ge12 2.68"}, "loewdin_charges_e": {"Ge11": -0.17, "Ge12": 0.04, "Si159": 0.3, "Si160": 0.48, "mean of all atoms": 0.04}, "gap_eV": {"r²SCAN+rVV10": 1.57, "HSE06-D3(BJ)": 2.01}, "dipole_e_Å": 0.44}, {"state": "the path's end", "is": "a minimum", "energy_eV": -2.31, "lengths_Å": {"Si159–Ge12": 2.38, "Si160–Ge11": 2.37, "Si159–Si160": 4.29}, "stiff_vibrations_per_cm": [2181, 2192, 2204, 2205, 2213, 2216, 2221, 2223], "bonded_neighbours_Å": {"Ge11": "Si160 2.37, Si27 2.40, Si23 2.40, Ge12 2.51", "Ge12": "Si159 2.38, Si28 2.40, Si24 2.40, Ge11 2.51", "Si159": "H168 1.49, H169 1.49, Si164 2.34, Ge12 2.38", "Si160": "H162 1.48, H161 1.49, H163 1.49, Ge11 2.37"}, "loewdin_charges_e": {"Ge11": -0.07, "Ge12": -0.06, "Si159": 0.27, "Si160": 0.43, "mean of all atoms": 0.04}, "gap_eV": {"r²SCAN+rVV10": 1.99, "HSE06-D3(BJ)": 2.44}, "dipole_e_Å": 0.24}]}, "structures": {"about": "Positions in Å of the reacting groups and the atoms that hold them, with the vacuum along +z. The slab is periodic in its plane, so two bonded atoms may be printed a cell apart. The minima and saddles are r²SCAN+rVV10's.", "the path's start": "Ge11 8.11 7.69 15.42; Ge12 10.54 7.70 14.74; Si23 7.80 5.84 13.82; Si24 11.43 5.71 13.74; Si27 7.79 9.54 13.82; Si28 11.43 9.67 13.72; Si159 12.26 7.16 17.38; Si160 10.60 6.11 18.65; H161 11.26 5.17 19.59; H162 9.89 7.16 19.43; H163 9.65 5.39 17.78; Si164 13.50 8.83 18.46; H165 14.58 8.21 19.27; H166 14.08 9.74 17.45; H167 12.58 9.59 19.35; H168 13.11 6.22 16.61; H169 11.51 8.01 16.34", "the saddle": "Ge11 8.04 7.69 15.38; Ge12 10.59 7.66 14.86; Si23 7.79 5.83 13.80; Si24 11.40 5.70 13.73; Si27 7.79 9.55 13.79; Si28 11.40 9.65 13.77; Si159 12.82 7.56 16.49; Si160 10.54 7.29 17.52; H161 11.48 7.00 18.65; H162 9.82 8.54 17.88; H163 9.71 6.07 17.36; Si164 13.43 9.30 17.94; H165 14.59 8.87 18.76; H166 13.79 10.47 17.12; H167 12.30 9.65 18.84; H168 13.25 6.19 16.89; H169 13.39 7.83 15.15", "the path's end": "Ge11 8.36 7.69 15.05; Ge12 10.86 7.68 15.05; Si23 7.80 5.75 13.76; Si24 11.42 5.74 13.75; Si27 7.79 9.63 13.77; Si28 11.43 9.63 13.78; Si159 11.73 7.43 17.25; Si160 7.44 7.61 17.24; H161 8.24 6.69 18.09; H162 7.44 8.96 17.86; H163 6.05 7.10 17.17; Si164 11.47 9.31 18.61; H165 11.59 8.92 20.04; H166 12.52 10.31 18.30; H167 10.13 9.92 18.40; H168 11.01 6.27 17.85; H169 13.17 7.06 17.15"}, "run_times": ["relaxations with the learned potential PET-MAD and D3(BJ) (158 atoms): 49 s on 8 vCPUs (AMD EPYC).", "search for the step's paths with the learned potential PET-MAD and D3(BJ) (169 atoms): 4,169 s on 16 vCPUs (Intel Xeon).", "r²SCAN+rVV10 relaxation in our DFT code, with the learned potential PET-MAD choosing the steps, 4 runs (158 to 169 atoms): 65 to 120 s each on 16 vCPUs (AMD EPYC, Intel Xeon).", "r²SCAN+rVV10 single point in our DFT code, with a search for lower electronic states, 7 runs (158 to 169 atoms): 97 to 169 s each on 16 vCPUs (AMD EPYC).", "r²SCAN+rVV10 relaxation of a molecule in our DFT code, with the learned potential PET-MAD choosing the steps (11 atoms): 22 s on 8 vCPUs (AMD EPYC).", "r²SCAN+rVV10 single point of a molecule in our DFT code, with a search for lower electronic states (11 atoms): 31 s on 8 vCPUs (AMD EPYC).", "r²SCAN+rVV10 search for saddles and their ends in our DFT code, with the learned potential PET-MAD choosing the steps (169 atoms): 1,747 s on 16 vCPUs (AMD EPYC).", "rev-vdW-DF2 single point of a molecule in our DFT code, with a search for lower electronic states (11 atoms): 13 s on 8 vCPUs (AMD EPYC).", "RPBE single point of a molecule in our DFT code, with a search for lower electronic states (11 atoms): 8 s on 8 vCPUs (AMD EPYC).", "HSE06-D3(BJ) single point of a molecule in our DFT code, with a search for lower electronic states (11 atoms): 28 s on 8 vCPUs (AMD EPYC).", "ωB97M-V single point of a molecule in our DFT code, with a search for lower electronic states (11 atoms): 118 s on 8 vCPUs (Intel Xeon).", "rev-vdW-DF2 single point in our DFT code, with a search for lower electronic states (158 atoms): 64 s on 16 vCPUs (AMD EPYC).", "RPBE single point in our DFT code, with a search for lower electronic states (158 atoms): 59 s on 16 vCPUs (AMD EPYC).", "HSE06-D3(BJ) single point in our DFT code, with a search for lower electronic states (158 atoms): 24 s on one H200.", "ωB97M-V single point in our DFT code, with a search for lower electronic states (158 atoms): 78 s on one H200.", "rev-vdW-DF2 single points on 3 structures in our DFT code, with a search for lower electronic states (169 atoms): 275 s on 16 vCPUs (AMD EPYC).", "RPBE single points on 3 structures in our DFT code, with a search for lower electronic states (169 atoms): 194 s on 16 vCPUs (AMD EPYC).", "HSE06-D3(BJ) single points on 3 structures in our DFT code, with a search for lower electronic states (169 atoms): 72 s on one H100.", "ωB97M-V single points on 3 structures in our DFT code, with a search for lower electronic states (169 atoms): 215 s on one H200.", "r²SCAN+rVV10 force constants by finite differences in our DFT code, 4 runs (158 to 169 atoms): 391 to 1,690 s each on 16 vCPUs (AMD EPYC).", "r²SCAN+rVV10 force constants by finite differences in our DFT code (11 atoms): 328 s on 8 vCPUs (AMD EPYC)."]}